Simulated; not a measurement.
{"formula": "Cu2ZnSiS4", "space_group": "Pmn2_1", "property": "infrared spectrum", "method": {"name": "r²SCAN, from the harmonic vibrations at Γ and the Born charges", "program": "dft", "known_error": "In our tests of r²SCAN on 200 measured infrared and Raman lines of 41 crystals, half of the frequencies were within 1.6% and nine in ten within 7%, soft ones worst, but no intensity was compared with a measurement."}, "notes": ["By symmetry, the optical modes are 10A2, seen in Raman spectra alone; and 13A1 + 9B1 + 13B2, seen in both Raman and infrared spectra.", "The lines are at their harmonic, transverse frequencies. Stability away from Γ wasn't calculated. Only some are described one by one, mostly the strongest. Intensities are areas, averaged over directions and for a mole of the formula as it's written. A relative one has the largest as 100, and is null where symmetry forbids the line. Brackets give the direction of the field that is absorbed. Only the main shares of the kinetic energy are given. A line with no motion named may still stretch bonds.", "The remaining notes are on the crystal's structure and ground state.", "r²SCAN puts Cu's and Ag's filled d levels too high, so such a compound's gap is typically 0.6 to 1.1 eV too narrow, and can close."], "caution": "Some of these results are doubtful; see the notes after them.", "values": {"infrared_active_lines": 35, "strongest_line_cm-1": 491, "its_intensity_km_per_mol": 532, "total_intensity_km_per_mol": 2142, "highest_polar_longitudinal_frequency_cm-1": 540, "lines": [{"frequency_cm-1": 66, "symmetry": "A2", "relative_intensity": null, "raman_active": true, "kinetic_energy": "Cu 79%, S 21%"}, {"frequency_cm-1": 194, "symmetry": "B1 (∥ a)", "relative_intensity": 17, "raman_active": true, "kinetic_energy": "S 38%, Zn 26%, Cu 21%"}, {"frequency_cm-1": 204, "symmetry": "A1 (∥ c)", "relative_intensity": 10, "raman_active": true, "kinetic_energy": "S 37%, Cu 30%, Si 18%", "motion": "stretches Cu–S"}, {"frequency_cm-1": 277, "symmetry": "B1 (∥ a)", "relative_intensity": 9, "raman_active": true, "kinetic_energy": "S 92%", "motion": "stretches Cu–S"}, {"frequency_cm-1": 290, "symmetry": "B1 (∥ a)", "relative_intensity": 12, "raman_active": true, "kinetic_energy": "S 92%", "motion": "stretches Cu–S"}, {"frequency_cm-1": 304, "symmetry": "A1 (∥ c)", "relative_intensity": 13, "raman_active": true, "kinetic_energy": "S 92%"}, {"frequency_cm-1": 327, "symmetry": "B2 (∥ b)", "relative_intensity": 9, "raman_active": true, "kinetic_energy": "S 88%"}, {"frequency_cm-1": 480, "symmetry": "B1 (∥ a)", "relative_intensity": 95, "raman_active": true, "kinetic_energy": "Si 61%, S 39%", "motion": "stretches Si–S"}, {"frequency_cm-1": 491, "symmetry": "A1 (∥ c)", "relative_intensity": 100, "raman_active": true, "kinetic_energy": "Si 59%, S 41%", "motion": "stretches Si–S"}, {"frequency_cm-1": 516, "symmetry": "B2 (∥ b)", "relative_intensity": 86, "raman_active": true, "kinetic_energy": "Si 62%, S 38%", "motion": "stretches Si–S"}], "all_absorbing_lines_cm-1": [77, 83, 91, 92, 95, 110, 119, 121, 123, 127, 143, 182, 194, 195, 204, 224, 268, 273, 277, 277, 290, 304, 313, 314, 316, 316, 327, 331, 383, 385, 480, 491, 500, 508, 516], "their_relative_intensities": [0, 2, 0, 0, 0, 0, 0, 0, 0, 1, 0, 7, 17, 1, 10, 0, 0, 5, 0, 9, 12, 13, 6, 7, 3, 7, 9, 6, 0, 2, 95, 100, 3, 0, 86]}, "structure": {"cell": {"a": 7.311, "b": 6.411, "c": 6.116}, "sites": [["Cu", "4b", 0.248, 0.1718, 0], ["Zn", "2a", 0, 0.3482, 0.4907], ["Si", "2a", 0, 0.6703, 0.9897], ["S", "2a", 0, 0.3554, 0.8739], ["S", "2a", 0, 0.6803, 0.3405], ["S", "4b", 0.2371, 0.8341, 0.8712]], "relaxed_in": "r²SCAN", "starting_structure": "a measured one from the Crystallography Open Database"}, "ground_state": {"method": "r²SCAN", "program": "dft", "energy_above_hull_meV_per_atom": 0, "magnetic_order": "none"}, "notes_on_the_results": {"notes": ["The second strongest line, at 480 cm⁻¹, is 95% as strong as the strongest, so a small error could make them change places.", "The Born charges, as means over directions and each element's atoms, are 0.59 for Cu, 2.09 for Zn, 2.91 for Si and −1.55 for S."]}, "run_times": {"this_property": ["r²SCAN DFPT Γ-point phonons, permittivity and Born charges with their ground state (16 atoms, 54 k-points, 360-point k-mesh for the field's response in a reduced basis): 7.2 min on 16 vCPUs (AMD EPYC)."]}}